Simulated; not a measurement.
{"formula": "SrAu4Sn", "space_group": "F-43m", "property": "Mössbauer parameters", "of": {"nucleus": "197Au"}, "method": {"name": "r²SCAN", "program": "dft", "known_error": "Those of linear gold(I) were 11 to 38% too small, and those of square-planar gold(III) up to 1.9 mm/s off, most of all where the measured one is near zero."}, "notes": ["Spin–orbit coupling is left out, which can move the gradients at and beside Au and Sn. In our tests it moved some heavy elements' by next to nothing, and Bi's in Bi₂Se₃ by over half."], "values": {"sites": {"Au": {"isomer_shift_mm_per_s": null, "quadrupole_splitting_mm_per_s": -2.44, "Vzz_1e21_V_per_m2": -23.0, "asymmetry": 0, "Vzz_axis": "along ⟨111⟩"}}}, "structure": {"cell": {"a": 8.017}, "sites": [["Sr", "4a", 0, 0, 0], ["Au", "16e", 0.6249, 0.6249, 0.6249], ["Sn", "4c", 0.25, 0.25, 0.25]], "relaxed_in": "r²SCAN", "starting_structure": "a calculated one from the Alexandria database"}, "ground_state": {"method": "r²SCAN", "program": "dft", "energy_above_hull_meV_per_atom": 92, "magnetic_order": "none"}, "notes_on_the_results": {"notes": ["The parameters are for atoms at rest. Velocities are for the γ ray of 77.3 keV. The splitting has the sign of eQVzz, for the ground level's tabulated quadrupole moment Q of +547 mb (Stone, IAEA, INDC(NDS)-0833, 2021).", "At Au the isomer shift comes out as +1.08 mm/s.", "By Löwdin's projections in the DFT code, Au's d orbitals hold 9.72 electrons, and dxy + dx²−y² − (dxz + dyz)/2 − dz² is +0.02, with z along the axis of Vzz. These counts move charge from anions to cations, so they compare only between sites with like neighbours, and to about 0.03 electron. A positive imbalance makes Vzz more positive, but uneven p orbitals, which aren't counted, often outweigh it.", "The isomer shift is against a source in Pt, from the density at the nucleus by a straight line that is fitted to the measured shifts of 12 sites. It misses those by nearly a fifth of their range, so the shift isn't given as a value."]}, "run_times": {"this_property": ["r²SCAN single point with electric field gradients (6 atoms, 15×15×15 k-mesh): 51 s on 4 vCPUs (Intel Xeon).", "r²SCAN single point with electric field gradients on a coarser k-mesh as a check (6 atoms, 11×11×11 k-mesh): 13 s on 4 vCPUs (Intel Xeon).", "r²SCAN single point (6 atoms, 9×9×9 k-mesh): 10 s on 4 vCPUs (AMD EPYC).", "Together these used 4.9 vCPU-minutes."]}}